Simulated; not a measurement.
{"film": "amorphous In–Ga oxide (In:Ga = 1:2)", "defect": "one or two trapped holes", "series": "Trapped holes in amorphous In–Ga oxide (In:Ga = 1:2), from site to site", "method": "Plane-wave PAW DFT in our DFT code, at the one k-point (¼, ¼, ¼) and at the film's own fixed lattice. r²SCAN found the structures, with the middle of a smooth cutoff at 330 eV in the searches and then at 540 eV. HSE06, DD-PBE0 and HISS are single points at those structures, at 510 eV. DD-PBE0 has 1/ε∞ = 0.284 of exact exchange, by the film's calculated ε∞, and HISS is a double range-separated hybrid. An even number of electrons was relaxed without spin, and then tested for a lower magnetic state in r²SCAN, but not in the hybrids. \"HSE06, relaxed\" is no single point, but has each structure converged again in HSE06. At each charge DFT relaxed starting structures about the site. Where a first round of those gave a form of the wanted sort, with an even number of electrons, a learned potential proposed more. The lowest form of that sort was taken, which needn't be the lowest in the cell. Where hops were searched, it then settled, step by step, into any lower minimum that it reaches with its charge kept, either over less than 0.2 eV or, if that minimum is no hop away, by a way no higher than its lowest hop. The film wasn't annealed about it. No atom comes or goes, and charge 0 is the perfect film. At +2 two O are bonded, as a peroxide. The first starts lay within about 3.5 Å of the chosen O, and were followed wherever they relaxed to. At +1 one hole is trapped, within 4.2 Å of the chosen O, and may lie on other atoms. A single hole counts as trapped if two atoms have at least 0.45 of its spin in r²SCAN, by Hirshfeld's moments. r²SCAN tends to spread a hole, and to distort the film too little about it. It may find none where a hybrid would, and the hybrids' single points may bind one too weakly. That, or a missed form, would make the correlation energy U too low. So a hole was also relaxed in HSE06 directly, with the metals pushed back from one O near the defect, and the spin set there. It began from r²SCAN's lowest minimum, or from the form with no hole, and r²SCAN's starts may include its result. In \"HSE06, relaxed\", levels and comparisons between sites take the lower of the two forms, unless that hole went over 4.2 Å away. Where it's over 0.1 eV the lower, those comparisons leave out the other methods' values that involve this charge, as a film's means always do. They leave out those values in every method where HSE06's hole didn't stay at the defect, and r²SCAN's lies over 0.2 eV above one that spread or went elsewhere. A formation energy has the Fermi level at the same method's conduction edge and has Kumagai and Oba's correction for a charge's images. A level (q/q′) is the Fermi level at which those charges' lowest forms tie. Unless they say otherwise, levels are counted from the same method's conduction edge in the perfect cell, with its atoms at rest, so a positive one is in the band. The valence edge is that cell's highest filled level, and a level under it means that the holes would rather be in the band. Two charges' forms may lie at different places, and what is calculated from both then includes the energy of that move. The edges are from a 2×2×2 mesh through Γ. Electrons that spread over more than a quarter of the atoms are the band's, and give no value. Atoms' charges and spins, lengths and harmonic wavenumbers are r²SCAN's, the last with all but the defect's own atoms held. A free energy adds the ideal gases, those atoms' modes and an O₂'s spin states, less the chosen O's three modes for each O of the film that those atoms include or replace, and no other change in the film's vibrations or edges. To see whether the glass itself had relaxed, each of r²SCAN's forms was undone and relaxed, which can miss a gain. A form one hop away wasn't, and may include one. It's the end of a hop that was recorded, and others may end lower. In, Ga and Zn count as bonded to O, F or N within 2.65, 2.35 and 2.5 Å, and to Cl within 0.35 more. Two anions are bonded within 2.1 Å, or 2.3 with Cl. A metal's count of O leaves out an added O₂. Its bond to O is broken or made if it passes that length by 0.15 Å on both sides. Coordinates are in Å from the middle of the defect's anions, or from the O that has most of a lone hole, as are a form's distances to the chosen site and to other forms. The film's change leaves out any atom that is added or taken out, with its bonds.", "film's_making": "The film is modelled by 8 cubic, periodic and stoichiometric cells of 180 atoms, with no surface and no hydrogen of their own. A learned potential cooled each from a melt, at 10 K/ps from 1,900 to 700 K, at no pressure. r²SCAN relaxed the cells to zero pressure, though a cube keeps a shear stress of about 1 GPa, and aged them: it put a vacancy (neutral, and +2) or a proton at each O, or a hydride beside each metal atom, relaxed, undid that and relaxed again, and kept any form that was over 0.04 eV lower with no O–O or metal–metal bond. A wider search can still find lower ones. A sputtered or ALD film isn't made so, and its structure may differ.", "known_errors": "At 30 sites of ten such defects in three compositions, r²SCAN's search was repeated with up to twice the starts and other random shakes. Of their 55 forms, 51 kept their energy within 0.05 eV. The other four differed by 0.3 to 0.5 eV (20 to 35% of r²SCAN's mean gap), two each way, so a search can miss a lower form. In cells four times as large, relaxed again in r²SCAN at the lower cutoff and with no new search, 55 formation energies moved by 0.13 eV, and 39 levels by 0.12 (root mean squares; both about 9% of that gap). Those of charged added O, of two holes and of two trapped electrons moved by up to 0.5. One lone hole spread further there. At the same structures, 16 r²SCAN levels differed in VASP by 0.04 eV, and 47 formation energies by 0.08 (root mean squares; 3 and 6% of that gap). From each method's conduction edge, 27 two-electron levels of added O, and of N, F or Cl in an O's place, lay on average 0.60 eV higher in r²SCAN than in the RPA with G₀W₀'s edge, and 0.42 higher in HSE06 (20 and 14% of G₀W₀'s gap). DD-PBE0's and HISS's differed from the RPA's by 2 and 4% of it (root mean squares).", "lab_check": "No energy or level of this defect in an amorphous film was compared with a measurement, so those and their trends with composition are unchecked. We found no sound measured energy of a peroxide of In, Ga or Zn. In crystals, the enthalpies of making Li₂O₂, SrO₂ and BaO₂ from their metals' oxides and O₂ were compared with measured ones, at 298 K and with r²SCAN's harmonic modes. HSE06's were too high by 0.29 eV for each added O (a root mean square; 49% of their size), which misses our bar of 0.2 eV, DD-PBE0's by 49%, HISS's by 41% and r²SCAN's by 27%. HSE06's changes between metals were off by 17% of the measured changes, within our bar of 50%. In crystalline β-Ga₂O₃ a spin resonance is put down to a hole that traps itself on one O, though that is disputed. r²SCAN's search found none there, which is a miss. HSE06's direct relaxation was added after that, and so doesn't count, but traps one, with its level 0.14 eV (3% of the gap) over the valence edge. HSE06's gap of amorphous InGaZnO₄ is 21% under measured ones, and DD-PBE0's and HISS's are 8 to 9% over.", "cell": {"atoms": "In24 Ga48 O108", "side_Å": 13.1, "film's_density_g/cm³": 5.82}, "site": "cell 2, site 76, an O that was chosen for having the largest share of its cell's highest filled level in r²SCAN", "that_O_in_the_perfect_film": {"its_metals_(and_how_many_O_each_has)": "Ga at 1.84 Å (4 O), Ga at 1.88 Å (5 O), Ga at 1.96 Å (6 O)", "Bader_charge_e": -1.32, "electron's_potential_energy_over_the_mean_at_O_eV": 0.35, "atoms_within_3.5_Å_of_it_xyz": "O 0.00 0.00 0.00; Ga -0.11 1.09 1.48; Ga 1.52 0.59 -0.94; Ga -0.97 -1.71 -0.03; O 0.41 -2.35 -1.14; O 0.53 2.03 -1.78; O -1.92 1.40 1.56; O 0.24 -2.35 1.60; O 0.59 2.66 0.87; O 2.73 -0.92 -0.10; O 0.90 0.36 2.81; O -2.05 -1.44 -1.71; O -2.45 -1.49 1.09; Ga -0.42 -2.02 -2.70; In 1.86 -2.87 0.35; O 2.28 0.19 -2.63"}, "cell's_gap_eV": {"r²SCAN": 1.99, "HSE06": 3.05, "DD-PBE0": 4.08, "HISS": 4.0, "HSE06, relaxed": 3.09}, "calculated_static_permittivity_in_the_correction": 12.8, "charges": [{"charge": "+2", "starting_structures": "50, of which 1 shared their charge with a band, or had no bond to hold it", "it_is": "a peroxide ion", "bonds": ["O–O at 1.473 Å"], "its_anions": [{"atom": "O", "its_metals_(and_how_many_O_each_has)": "Ga at 1.86 Å (4 O), Ga at 1.98 Å (4 O)", "Bader_charge_e": -0.75}, {"atom": "O", "its_metals_(and_how_many_O_each_has)": "In at 2.21 Å (6 O), In at 2.31 Å (6 O)", "Bader_charge_e": -0.65}], "from_the_chosen_site_Å": 1.92, "film's_change": {"furthest_move": "O by 1.26 Å", "move_over_0.5_Å": "3 O and 1 In", "bonds_broken": "1 In–O and 2 Ga–O"}, "atoms_within_3.5_Å_xyz": "O -0.58 0.37 -0.25; O 0.58 -0.37 0.25; Ga -0.10 1.40 -1.73; Ga -1.66 1.45 1.00; In -0.03 -2.44 -0.27; O -0.92 0.73 2.47; O 1.58 2.00 -1.00; In 2.61 0.72 0.51; O -1.69 -1.94 1.02; O -1.48 -1.74 -1.65; Ga -0.99 -1.15 2.51; O -1.10 2.96 0.18; O 0.58 0.56 -3.22; O 1.75 2.04 2.01; O 1.44 -2.65 -1.73", "its_own_atoms'_wavenumbers_cm⁻¹": [892, 600, 453, 381, 240, 227], "formation_energy_eV": {"r²SCAN": 3.61, "HSE06": 3.95, "DD-PBE0": 4.84, "HISS": 4.82, "HSE06, relaxed": 3.97}, "of_which_the_images'_correction_in_r²SCAN_eV": 0.44}, {"charge": "+1", "starting_structures": "11", "atoms_with_at_least_0.1_of_the_hole's_spin": [{"atom": "O", "its_metals_(and_how_many_O_each_has)": "Ga at 1.93 Å (5 O), Ga at 1.97 Å (6 O), Ga at 2.14 Å (5 O)", "Bader_charge_e": -0.97, "spin": 0.54}, {"atom": "O", "its_metals_(and_how_many_O_each_has)": "Ga at 1.93 Å (4 O), Ga at 2.07 Å (6 O), In at 2.25 Å (6 O)", "Bader_charge_e": -1.1, "spin": 0.38, "from_the_first_Å": 2.33}], "from_the_chosen_site_Å": 2.9, "film's_change": {"furthest_move": "O by 0.25 Å"}, "atoms_within_3.5_Å_xyz": "O 0.00 0.00 0.00; Ga -0.80 1.43 1.03; Ga 0.04 0.79 -1.81; Ga 0.93 -1.68 0.95; O 1.86 1.09 -0.88; O -0.83 2.35 -0.75; O 1.57 -1.99 -0.79; O -0.13 0.58 2.66; O -0.71 -2.05 1.76; O 2.50 -0.58 1.47; O 0.60 -0.62 -2.97; O 0.54 2.75 1.48; O -1.79 0.90 -2.49; O -2.63 1.43 1.25; In 1.86 1.14 2.64; In 3.32 -0.60 -0.62; O -1.14 -2.64 -1.96", "formation_energy_eV": {"r²SCAN": 1.91, "HSE06": 2.37, "DD-PBE0": 2.86, "HISS": 3.05, "HSE06, relaxed": 2.38}, "of_which_the_images'_correction_in_r²SCAN_eV": 0.11, "the_hole_as_it_relaxed_in_HSE06_directly,_with_that_method's_lengths_and_spins": {"atoms_with_at_least_0.1_of_the_hole's_spin": [{"atom": "O", "its_metals_(and_how_many_O_each_has)": "Ga at 1.95 Å (5 O), Ga at 1.99 Å (6 O), Ga at 2.22 Å (5 O)", "spin": 0.69}, {"atom": "O", "its_metals_(and_how_many_O_each_has)": "Ga at 1.90 Å (4 O), Ga at 2.05 Å (6 O), In at 2.22 Å (6 O)", "spin": 0.26, "from_the_first_Å": 2.33}], "from_the_chosen_site_Å": 2.9, "from_the_other_charges'_forms_Å": {"+2": 3.7}, "film's_change": {"furthest_move": "Ga by 0.27 Å"}, "formation_energy_eV": {"HSE06, relaxed": 2.38}}}], "between_the_charges'_forms_in_r²SCAN_Å": {"+2 and +1": 3.7}, "levels_from_the_conduction_edge_eV": {"(+2/0)": {"r²SCAN": -1.81, "HSE06": -1.97, "DD-PBE0": -2.42, "HISS": -2.41, "HSE06, relaxed": -1.99}, "(+2/+1)": {"r²SCAN": -1.7, "HSE06": -1.58, "DD-PBE0": -1.97, "HISS": -1.77, "HSE06, relaxed": -1.59}, "(+1/0)": {"r²SCAN": -1.91, "HSE06": -2.37, "DD-PBE0": -2.86, "HISS": -3.05, "HSE06, relaxed": -2.38}}, "those_levels_over_the_valence_edge_eV": {"(+2/0)": {"r²SCAN": 0.18, "HSE06": 1.08, "DD-PBE0": 1.66, "HISS": 1.59, "HSE06, relaxed": 1.1}, "(+2/+1)": {"r²SCAN": 0.29, "HSE06": 1.48, "DD-PBE0": 2.11, "HISS": 2.23, "HSE06, relaxed": 1.5}, "(+1/0)": {"r²SCAN": 0.08, "HSE06": 0.68, "DD-PBE0": 1.22, "HISS": 0.96, "HSE06, relaxed": 0.7}}, "correlation_energy_U,_the_second_electron's_level_less_the_first's_eV": {"r²SCAN": -0.21, "HSE06": -0.8, "DD-PBE0": -0.89, "HISS": -1.27, "HSE06, relaxed": -0.79}, "note_on_the_runs": "A run of rough relaxations has up to four, with the time of all and the steps of the longest.", "run_times": ["rough r²SCAN relaxations of a search, in our DFT code, 32 runs (180 atoms): 119 to 3,791 s each on 4 vCPUs (AMD EPYC, Intel Xeon).", "relaxations with a learned potential, and not DFT (180 atoms): 7 s on one shared H100.", "r²SCAN relaxation and single point, in our DFT code, 3 runs (180 atoms): 210 to 462 s each on 8 vCPUs (AMD EPYC, Intel Xeon).", "single points in HSE06, DD-PBE0, HISS, with the search for lower states, in our DFT code, 3 runs (180 atoms): 38 to 120 s each on one H100.", "HSE06 relaxation and single point, in our DFT code, 4 runs (180 atoms): 24 to 54 s each on one H100.", "r²SCAN force constants by finite differences, in our DFT code, 2 runs (180 atoms): 654 to 1,385 s each on 8 vCPUs (Intel Xeon).", "rough r²SCAN relaxations of a search, in our DFT code (180 atoms): 43 s on 8 vCPUs (AMD EPYC).", "single points in r²SCAN, HSE06, DD-PBE0, HISS, with the search for lower states, in our DFT code (180 atoms): 136 s on one H100.", "single points in HSE06, with the search for lower states, in our DFT code (180 atoms): 40 s on one H100."]}